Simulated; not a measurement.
{"formula": "C5H5O2N3", "space_group": "P2_1/m", "property": "effective masses", "method": {"name": "r²SCAN+rVV10 without spin–orbit coupling or phonons, as the bare bands' conductivity masses, averaged over each edge's carriers at 300 K", "program": "The DFT code and BoltzTraP2 26.3.1"}, "notes": ["A carrier's mass is the harmonic mean over directions.", "The distance to the next band is the least at one k-point, among the states within 0.1 eV of the edge.", "Coordinates of k are in the reciprocal axes of the conventional cell.", "The remaining notes are on the crystal's structure and ground state.", "In a crystal of molecules, the gap in r²SCAN+rVV10 was typically 35 to 45% narrower than by G₀W₀ in our tests."], "caution": "Some of these results are doubtful; see the notes after them.", "structure": {"cell": {"a": 3.627, "b": 9.463, "c": 8.091, "beta": 99.11}, "sites": [["C", "2e", 0.2022, 0.25, 0.0303], ["C", "4f", 0.2667, 0.1794, 0.4653], ["C", "4f", 0.3484, 0.129, 0.773], ["H", "2e", 0.4492, 0.25, 0.1263], ["H", "4f", 0.0404, 0.1548, 0.0431], ["H", "4f", 0.1827, 0.092, 0.3825], ["O", "4f", 0.2788, 0.0089, 0.8079], ["N", "2e", 0.3105, 0.25, 0.865], ["N", "4f", 0.4956, 0.173, 0.6303]], "relaxed_in": "r²SCAN+rVV10", "starting_structure": "a measured one from the Crystallography Open Database"}, "values": {"electron_mass_mₑ": 2.6, "electron_masses_by_direction_mₑ": {"at 6° from the normal to the bc plane": 2.1, "along b": 2.3, "at 6° from c": 4.3}, "electron_density_of_states_mass_mₑ": 2.4, "effective_density_of_conduction_states_at_300_K_per_cm3": 9.2e+19, "conduction_bottom_at": "zone-boundary point k = (0.5, 0, −0.5)", "distance_to_the_next_conduction_band_eV": 0.03, "hole_mass_mₑ": 3.5, "hole_masses_by_direction_mₑ": {"at 6° from c": 2.2, "along b": 3.5, "at 6° from the normal to the bc plane": 7.6}, "hole_density_of_states_mass_mₑ": 3.7, "effective_density_of_valence_states_at_300_K_per_cm3": 1.8e+20, "valence_top_at": "zone-boundary point k = (0.5, 0, 0)", "distance_to_the_next_valence_band_eV": 0.06}, "ground_state": {"method": "r²SCAN+rVV10", "program": "dft", "energy_above_hull_meV_per_atom": 375, "magnetic_order": "none"}, "notes_on_the_results": {"notes": ["The remaining notes are on the crystal's structure and ground state.", "Its volume ends 6% smaller than in the measured structure from which it began. The calculation leaves out thermal and zero-point expansion.", "Another structure of this formula, a measured one (COD 2004980) in space group P2_1/c, made of separate C₅H₅O₂N₃ molecules whose atoms are bonded differently, lies 196 meV per atom below the crystal."], "on_the_method": {"known_error": "We have no test on crystals of molecules or on bands as narrow as its holes', whose masses depend strongly on the functional, and whose real carriers often hop as small polarons."}}, "run_times": {"this_property": ["r²SCAN+rVV10 single point with band energies, 5 runs (30 atoms, 40 k-points): from 8 s (bands at 141 k-points) to 14 s (bands at 320 k-points) on 16 vCPUs (AMD EPYC), summing to 59 s.", "BoltzTraP2, band interpolation and Boltzmann transport (30 atoms, 4 bands, 443 irreducible k-points): 6 s on 4 vCPUs (AMD EPYC).", "Together these used 16 vCPU-minutes."]}}